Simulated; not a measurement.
{"formula": "Ag3PdBr2Cl6", "space_group": "C2/m", "property": "magnetic ground state among collinear orders", "method": {"name": "r²SCAN", "program": "dft", "known_error": "On oxides and halides that come out as metals without a U in our tests, it told rightly whether a magnet has a net moment or is an antiferromagnet in 25 of 44, and gave moments to 32 of 38 that have no magnetic order. Its competing phases and elements may have used any of our builds. Put on one zero, their energies agreed within 0.13 meV per atom in nine of ten, but about one magnetic run in fifty ended in another state."}, "notes": ["The moments are spins alone, and a site's is that within a sphere whose radius is about 0.4 of its atom's shortest bond.", "A label such as Ag2 counts that element's sites, in the structure's order.", "Without a U, r²SCAN can turn an insulating oxide or halide with moments into a metal.", "r²SCAN can give a metal moments that are too large, or that the real one lacks, and can choose the wrong order."], "caution": "Some of these results are doubtful; see the notes after them.", "values": {"magnetic_order": "ferromagnetic", "kind_of_order_is_decided_in_this_method": false, "net_moment_μB_per_formula_unit": 0.36, "magnetisation_T": 0.015, "site_moments_μB": {"Ag2": 0.06, "Br": 0.06}, "spin_polarisation_at_fermi_level_percent": -24, "list_of_orders": [{"order": "parallel spins", "energy_meV_per_magnetic_atom": -2.1}, {"order": "no moments", "energy_meV_per_magnetic_atom": 0}]}, "structure": {"cell": {"a": 13.502, "b": 7.377, "c": 5.771, "beta": 91.4}, "sites": [["Ag", "2a", 0, 0, 0], ["Ag", "4f", 0.25, 0.25, 0.5], ["Pd", "2d", 0, 0.5, 0.5], ["Br", "4i", 0.178, 0, 0.1927], ["Cl", "4i", 0.3622, 0, 0.7364], ["Cl", "8j", 0.0757, 0.2691, 0.729]], "relaxed_in": "r²SCAN", "starting_structure": "a calculated one from the Alexandria database"}, "ground_state": {"method": "r²SCAN", "program": "dft", "energy_above_hull_meV_per_atom": 26}, "notes_on_the_results": {"notes": ["By their coarse meshes of k-points, the list's energies can be several meV off.", "The polarisation is averaged over about 0.1 eV, and is negative since it favours the minority spin.", "The magnetic order is undecided, since the lowest states are too close to rank with confidence. One of them has no moments, and the values are for another.", "This is the lowest state found from seven collinear starts. The list's distances and energies, per magnetic atom, are from rougher runs with fewer k-points, on the structure relaxed from parallel spins. With the full k-points, and relaxed only where that promised a gain, the best other state lies 0.4 meV per magnetic atom higher. The atoms that count as magnetic here are 2/3 of the Ag.", "It isn't a half-metal: the majority spin has a gap of 0.22 eV, but the Fermi level lies 0.26 eV below it."]}}